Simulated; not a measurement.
{"formula": "Pd2Ag4Au5", "space_group": "C2/m", "property": "optical response and colour of a metal", "method": {"name": "r²SCAN", "program": "dft", "known_error": "In our tests on 21 metals, its reflectance near 633 nm missed the measured one by 4 percentage points in the median, but by 19 to 28 in copper, TiN and AuAl₂, and in an earlier test by 38 in VN."}, "notes": ["The spectrum is that of independent particles, without local fields or spin–orbit coupling. The free electrons' damping isn't calculated, but taken as 0.1 eV. The transitions between bands are smeared by 0.1 eV, and their lifetimes, which would smooth peaks and dips, are left out.", "A reflectance is a flat surface's at normal incidence, and the colour is that of its mirror reflection in daylight. They and ε are means over polarisations. The film is free-standing and has that mean ε, and the sunlight is AM1.5G. The sphere is far smaller than the wavelength, and a value for a range is a mean over photon energy.", "r²SCAN puts the filled d bands of Ag and Au too high, so any transitions from them begin too low, in a true metal by some tenths of an eV.", "The lowest plasmon is taken as the first energy at which ε₁ rises through zero with an ε₂ under 2, or under 5 if that zero is sharp."], "values": {"unscreened_plasma_energy_of_free_electrons_eV": 6.48, "least_unscreened_plasma_energy_over_polarisations_eV": 5.34, "polarisation_of_plasmon_and_onset": "in the direction in which the crystal conducts best", "lowest_plasmon_eV": null, "interband_onset_eV": null, "reflectance_percent": {"450 nm": 53, "550 nm": 60, "633 nm": 67, "650 nm": 68}, "permittivity_at_633_nm": {"ε1": -9.9, "ε2": 11}, "interband_ε2": {"0.5 eV": 65, "0.75 eV": 33, "1 eV": 23, "1.25 eV": 16, "1.5 eV": 13, "2 eV": 10, "3 eV": 7.6, "5 eV": 4.7}, "plasmonic_quality_−ε1/ε2_at_633_nm": 0.9, "colour_CIELAB": {"L*": 82, "a*": 2, "b*": 7, "C*": 7}, "sunlight_absorbed_by_an_opaque_piece_percent": 29, "daylight_through_a_10_nm_film_percent": 36, "width_of_hyperbolic_range_eV": 0.0, "absorption_of_a_small_sphere_in_water_um2_per_um3": {"400 to 700 nm": 26, "700 to 1350 nm": 4.1}, "mean_interband_ε2_from_800_to_2500_nm": 26}, "structure": {"cell": {"a": 18.387, "b": 2.833, "c": 7.335, "beta": 92.54}, "sites": [["Pd", "4i", 0.0555, 0, 0.3728], ["Ag", "4i", 0.2657, 0, 0.174], ["Ag", "4i", 0.4244, 0, 0.2852], ["Au", "2a", 0, 0, 0], ["Au", "4i", 0.3157, 0, 0.5421], ["Au", "4i", 0.3696, 0, 0.9103]], "relaxed_in": "r²SCAN", "starting_structure": "a calculated one from the Alexandria database"}, "ground_state": {"method": "r²SCAN", "program": "dft", "energy_above_hull_meV_per_atom": 65, "magnetic_order": "none"}, "notes_on_the_results": {"notes": ["The free electrons' plasma energy is 6.48 eV (7.6 along b, 6.4 at 20° from a and 5.3 at 17° from c). The plasmon is given for light polarised in the direction in which the crystal conducts best. That polarisation's ε₁ first rises through zero at 6.68 eV, but with an ε₂ of 3.1 that is too damped to count as a plasmon. With such a loss a zero counts only if its width is under a fifth of its energy, and this one's width is more than that energy. That polarisation has no plasmon up to 24 eV.", "For light polarised in the direction in which the crystal conducts best, the ε₂ of the transitions between bands is already over 1 at 0.3 eV, the lowest energy that is looked at, so no onset is given.", "At 633 nm, depending on the polarisation, the reflectance runs from 65 to 69%, a contrast of 4 points.", "The absorption of a small sphere of it in water has no strong, clear peak between 0.5 and 5 eV, but rises to 84 μm² per μm³ by 5 eV. The sphere's plasmon needs ε₁ near −3.5 and a small ε₂.", "From 6.28 eV to 6.68 eV, ε₁ is negative for one polarisation and positive for another. But to count as hyperbolic it has to be larger in size than ε₂ in both, and no such range is 0.05 eV wide. Within that stretch it comes nearest at 6.47 eV, where ε is −0.14 + 3.2i along b and 0.15 + 3.3i nearly perpendicular to the bc plane."]}, "run_times": {"this_property": ["r²SCAN single point with independent-particle optics (11 atoms, 360 k-points, 180-point k-mesh for the optics, 174 bands, k·p interpolation between the k-points): 46 s on 16 vCPUs (AMD EPYC)."]}}